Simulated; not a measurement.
{"formula": "Y2O3", "space_group": "Ia-3", "property": "a dopant's or impurity's charge states, levels and formation energy", "of": {"defect": "Pt on Y's site", "site": ["Y", "24d", 0.2826, 0, 0.25]}, "series": ["Guests on Y's site in Y2O3 (Ia-3)", "Pt on Y's site in different crystals"], "results": {"r²SCAN": {"method": {"name": "r²SCAN supercell at one k-point, searched from several starting structures in PBEsol, corrected for its size, and set against HSE06's band edges, with the energies of the states that are stable or nearly so from a larger supercell of 160 atoms", "program": "VASP 6.6.1 for the supercells and the alignment of the band edges, and our DFT code for the host's permittivities, gap in HSE06 and competing phases, with our own scripts for the search, the relaxations and the size correction", "known_error": "As it's run here, against 33 measured levels of 4d and 5d metals on a site (21 in Si or Ge), this method was 0.18 eV off on average, or 14% of the gap (35% at worst), and mostly too high, where guessing mid-gap is 26% off. Any that it didn't find in the gap (5) count as at its edge. That passed our mark. The tests of the method as it's run here weren't blind: the calculation, and our rules for which values count, were refined after results on those cases had been seen, though nothing was fitted to them. Formation energies were checked only for 8 interstitial 3d metals in Si, and were 0.43 eV (16%) from measured ones on average, and mostly too low.", "formation_energies": "They are VASP's, all lowered by 0.06 eV, which is our DFT code's difference from it on single points at a charge of −1, each with its own elements. That is because VASP's PAW files here are lighter. At a charge of +3 the shifted energy still lies about 0.15 eV above our DFT code's."}, "values": {"host_band_gap_in_HSE06_eV": 5.65, "stable_charges": [3, 2, 1, 0, -1, -3], "transition_levels": [{"charges": "+3/+2", "above_valence_band_eV": 0.39, "below_conduction_band_eV": 5.26}, {"charges": "+2/+1", "above_valence_band_eV": 1.2, "below_conduction_band_eV": 4.45}, {"charges": "+1/0", "above_valence_band_eV": 2.6, "below_conduction_band_eV": 3.06}, {"charges": "0/-1", "above_valence_band_eV": 2.64, "below_conduction_band_eV": 3.02}, {"charges": "-1/-3", "above_valence_band_eV": 3.84, "below_conduction_band_eV": 1.81}], "formation_energy_with_fermi_level_at_valence_band_top_eV": {"+3": -1.86, "+2": -1.47, "+1": -0.27, "0": 2.32, "-1": 4.96, "-2": 8.94, "-3": 12.64}, "formation_energy_with_fermi_level_in_mid_gap_eV": 2.13, "growth_for_these_energies": {"favours_the_defect": "most", "chemical_potentials_from_elements_at_0_K_eV": {"Pt": 0.0, "Y": -7.67}, "in_equilibrium_with": ["elemental Pt", "solid Y₂Pt₂O₇ from the Materials Project"]}, "unpaired_electrons": {"+3": 2, "+2": 1, "+1": 0, "0": 1, "-1": 0, "-3": 0}, "capture_of_a_carrier": {"charge_before": 0, "captures": "electron", "zero_phonon_line_eV": 3.02, "relaxation_energy_eV": 1.36, "mean_phonon_energy_meV": 45, "huang_rhys_factor": null, "classical_barrier_to_nonradiative_capture_eV": 0.51, "emission_peak_if_radiative_eV": 1.66, "emission_width_at_300_K_eV": 0.69}}, "bader_charges": {"method": "Bader's partition of r²SCAN's density in our DFT code, on VASP's structures and spins, in units of e. They are usually much smaller than formal charges.", "by_the_cell's_charge": {"+3": {"guest": 1.92, "atom_that_it_replaces": 2.21, "nearest_neighbours": [{"element": "O", "count": 6, "mean_charge": -1.13, "in_the_perfect_crystal": -1.47}]}, "+2": {"guest": 1.74, "atom_that_it_replaces": 2.21, "nearest_neighbours": [{"element": "O", "count": 6, "mean_charge": -1.2, "in_the_perfect_crystal": -1.47}]}, "+1": {"guest": 1.52, "atom_that_it_replaces": 2.21, "nearest_neighbours": [{"element": "O", "count": 6, "mean_charge": -1.26, "in_the_perfect_crystal": -1.47}]}, "0": {"guest": 1.18, "atom_that_it_replaces": 2.21, "nearest_neighbours": [{"element": "O", "count": 5, "mean_charge": -1.3, "in_the_perfect_crystal": -1.47}]}, "−1": {"guest": 0.73, "atom_that_it_replaces": 2.21, "nearest_neighbours": [{"element": "O", "count": 4, "mean_charge": -1.3, "in_the_perfect_crystal": -1.47}]}, "−3": {"guest": -0.21, "atom_that_it_replaces": 2.21, "nearest_neighbours": [{"element": "O", "count": 2, "mean_charge": -1.32, "in_the_perfect_crystal": -1.47}]}}}, "second_code": {"method": "Our DFT code repeated the stable states in r²SCAN as single points on VASP's structures and spins, with its own PAW files and its own energies of the elements. It then searched each for a lower electronic state, with the spin free and the atoms held. The structures, the band edges, any change in a larger supercell and any hydrogen-like estimate are taken from the first calculation, so those aren't checked.", "levels_above_valence_band": {"(+3/+2)": {"VASP_eV": 0.39, "dft_eV": 0.46, "difference_as_percent_of_the_gap": 1.2}, "(+2/+1)": {"VASP_eV": 1.2, "dft_eV": 1.26, "difference_as_percent_of_the_gap": 1.0}, "(+1/0)": {"VASP_eV": 2.6, "dft_eV": 2.62, "difference_as_percent_of_the_gap": 0.4}, "(0/−1)": {"VASP_eV": 2.64, "dft_eV": 2.64, "difference_as_percent_of_the_gap": 0.1}, "(−1/−3)": {"VASP_eV": 3.84, "dft_eV": 3.84, "difference_as_percent_of_the_gap": 0.0}}, "formation_energy_from_the_elements_in_mid_gap": {"VASP_eV": 9.87, "dft_eV": 9.81, "difference_as_percent": -0.6}, "search_by_charge": {"+3": "It found no state more than 0.05 eV lower.", "+2": "It found no state more than 0.05 eV lower.", "+1": "It found no state more than 0.05 eV lower.", "0": "It found no state more than 0.05 eV lower.", "−1": "It found no state more than 0.05 eV lower.", "−3": "It found no state more than 0.05 eV lower."}}, "g0w0": {"method": "Our DFT code ran G₀W₀ from r²SCAN, without spin–orbit coupling, on the host's own cell, with a k-mesh of 2×2×2, and on the defect's closed shells, with the supercell's 80 sites and one k-point. A closed shell's quasiparticle gives the level with the atoms held, and our own code corrects that for the cell's size, taking its charge as a point. VASP's energy of the relaxation that follows is added where an electron leaves, and subtracted where one arrives. A level that takes several electrons at once is the mean of its steps. These levels weren't converged in the cell's size or checked against measurements, and a d or f level can depend strongly on the functional from which G₀W₀ starts.", "host's_gap_eV": 6.19, "levels": {"(+2/+1)": {"r²SCAN's_level_as_percent_of_HSE06's_gap": 21, "G₀W₀'s_level_above_its_valence_band_eV": 1.17, "as_percent_of_its_gap": 19, "steps": [{"from_charge": 1, "to_charge": 2, "G₀W₀'s_level_with_the_atoms_held_eV": 0.55, "r²SCAN's_relaxation_energy_eV": 0.67, "change_in_a_larger_supercell_eV": -0.05}]}, "(+1/0)": {"r²SCAN's_level_as_percent_of_HSE06's_gap": 46, "G₀W₀'s_level_above_its_valence_band_eV": 2.75, "as_percent_of_its_gap": 44, "steps": [{"from_charge": 1, "to_charge": 0, "G₀W₀'s_level_with_the_atoms_held_eV": 4.54, "r²SCAN's_relaxation_energy_eV": 1.78, "change_in_a_larger_supercell_eV": -0.01}]}, "(0/−1)": {"r²SCAN's_level_as_percent_of_HSE06's_gap": 47, "G₀W₀'s_level_above_its_valence_band_eV": 2.77, "as_percent_of_its_gap": 45, "steps": [{"from_charge": -1, "to_charge": 0, "G₀W₀'s_level_with_the_atoms_held_eV": 1.6, "r²SCAN's_relaxation_energy_eV": 1.14, "change_in_a_larger_supercell_eV": 0.03}]}, "(−1/−3)": {"r²SCAN's_level_as_percent_of_HSE06's_gap": 68, "doubt": "Our DFT code warned of this quasiparticle, or it mixes several of r²SCAN's orbitals.", "G₀W₀'s_level_above_its_valence_band_eV": 4.1, "as_percent_of_its_gap": 66, "steps": [{"from_charge": -1, "to_charge": -2, "G₀W₀'s_level_with_the_atoms_held_eV": 5.97, "r²SCAN's_relaxation_energy_eV": 1.72, "change_in_a_larger_supercell_eV": 0.01}, {"from_charge": -3, "to_charge": -2, "G₀W₀'s_level_with_the_atoms_held_eV": 2.74}]}}}}, "HSE06": {"method": {"name": "HSE06 supercell at one k-point, with the atoms relaxed from where r²SCAN left them after a search in PBEsol, and also from where the other hybrid did, and corrected for its size, with r²SCAN's changes of energy in a larger supercell of 160 atoms", "program": "Our DFT code, after the semilocal runs in VASP 6.6.1, with our own scripts for the search, the relaxations and the size correction", "known_error": "As it's run here, against 33 measured levels of 4d and 5d metals on a site (21 in Si or Ge), this method was 0.12 eV off on average, or 10% of the gap (32% at worst), and mostly too high, where guessing mid-gap is 26% off. Any that it didn't find in the gap (6) count as at its edge. That passed our mark. The tests of the method as it's run here weren't blind: the calculation, and our rules for which values count, were refined after results on those cases had been seen, though nothing was fitted to them."}, "values": {"host_band_gap_eV": 5.65, "stable_charges": [3, 2, 1, 0, -1, -3], "transition_levels": [{"charges": "+3/+2", "above_valence_band_eV": 0.09, "below_conduction_band_eV": 5.56}, {"charges": "+2/+1", "above_valence_band_eV": 0.98, "below_conduction_band_eV": 4.67}, {"charges": "+1/0", "above_valence_band_eV": 2.53, "below_conduction_band_eV": 3.12}, {"charges": "0/-1", "above_valence_band_eV": 2.53, "below_conduction_band_eV": 3.12}, {"charges": "-1/-3", "above_valence_band_eV": 3.88, "below_conduction_band_eV": 1.77}], "capture_of_a_carrier": {"charge_before": 0, "captures": "electron", "zero_phonon_line_eV": 3.12, "relaxation_energy_eV": 1.51, "mean_phonon_energy_meV": 47, "huang_rhys_factor": null, "classical_barrier_to_nonradiative_capture_eV": 0.43, "emission_peak_if_radiative_eV": 1.61, "emission_width_at_300_K_eV": 0.74}}}, "DD-RSH-CAM": {"method": {"name": "DD-RSH-CAM supercell at one k-point, with the atoms relaxed from where r²SCAN left them after a search in PBEsol, and also from where the other hybrid did, and corrected for its size, with r²SCAN's changes of energy in a larger supercell of 160 atoms", "program": "Our DFT code, after the semilocal runs in VASP 6.6.1, with our own scripts for the search, the relaxations and the size correction", "known_error": "As it's run here, against 31 measured levels of 4d and 5d metals on a site (21 in Si or Ge), this method was 0.17 eV off on average, or 13% of the gap (32% at worst), and mostly too high, where guessing mid-gap is 25% off. Any that it didn't find in the gap (6) count as at its edge. That passed our mark. It gave no value for 2 more. The tests of the method as it's run here weren't blind: the calculation, and our rules for which values count, were refined after results on those cases had been seen, though nothing was fitted to them."}, "values": {"host_band_gap_eV": 7.08, "stable_charges": [3, 2, 1, 0, -1, -3], "further_charges_may_be_stable": true, "transition_levels": [{"charges": "+3/+2", "above_valence_band_eV": 1.25, "below_conduction_band_eV": 5.83}, {"charges": "+2/+1", "above_valence_band_eV": 1.78, "below_conduction_band_eV": 5.3}, {"charges": "+1/0", "above_valence_band_eV": 3.25, "below_conduction_band_eV": 3.84}, {"charges": "0/-1", "above_valence_band_eV": 3.51, "below_conduction_band_eV": 3.57}, {"charges": "-1/-3", "above_valence_band_eV": 4.95, "below_conduction_band_eV": 2.13}], "capture_of_a_carrier": {"charge_before": 0, "captures": "electron", "zero_phonon_line_eV": 3.57, "relaxation_energy_eV": 1.59, "mean_phonon_energy_meV": 51, "huang_rhys_factor": null, "classical_barrier_to_nonradiative_capture_eV": 0.61, "emission_peak_if_radiative_eV": 1.98, "emission_width_at_300_K_eV": 0.77}}}}, "formation_energy_from_the_elements_in_mid_gap": {"about": "The guest comes from its element at 0 K, and any atom that it replaces returns to its own, so no compound limits their chemical potentials. The Fermi level is in the middle of HSE06's gap, and each method has its own lowest charge there. The elements have r²SCAN's structures and magnetic orders in each method, but for weak moments and moves worth under 0.05 eV, and any change that r²SCAN found in a larger supercell is added in each. Unless it's noted otherwise, the r²SCAN and rev-vdW-DF2 values are VASP's, shifted by our DFT code's difference from it on single points in r²SCAN. The HSE06 value comes from the same code and supercells as its levels, with no dispersion forces. The rev-vdW-DF2 value comes from single points in VASP on r²SCAN's structures and spins, at each charge within 0.5 eV of the lowest in r²SCAN. HSE06's and rev-vdW-DF2's formation energies haven't been checked against measurements. HSE06's value rests on elemental Pt and Y, and a hybrid is poorly suited to a metal with partly filled d bands.", "r²SCAN": {"program": "VASP, shifted towards our DFT code", "charge": -1, "energy_eV": 9.81}, "HSE06": {"program": "our DFT code", "charge": -1, "energy_eV": 9.53, "by_charge_with_fermi_level_at_valence_band_top_eV": {"+3": 6.22, "+2": 6.31, "+1": 7.29, "0": 9.82, "−1": 12.36, "−3": 20.12}}, "rev-vdW-DF2": {"program": "VASP, shifted towards our DFT code", "charge": -1, "energy_eV": 9.49}, "agreement": {"on_the_sign": "they agree", "spread_eV": 0.32, "spread_as_percent_of_the_mean_size": 3}}, "explaining_quantities": {"about": "These are for the first supercell, and the charges that came out stable, except those whose energy is only an estimate. Each functional relaxes from the last one's structure, and stops once it's predicted to gain under 8 meV more (16 in r²SCAN, after its first step), so distances may be a few hundredths of an Å off its own minimum, or still the last one's. One k-point can split bonds that should be equal, by as much as 6% for a soft centre in a narrow gap, and so a splitting of that size doesn't show a real distortion. A guest's move off its site may be false too. Orbitals are Kohn–Sham ones at the supercell's one k-point, which misses the band edges, and count from that functional's own valence-band top with no correction for the cell's charge, so they aren't transition levels. The nearest atoms needn't all be bonded.", "host_band_edges_on_r²SCAN's_structure_with_the_mean_potentials_aligned": {"r²SCAN": {"valence_band_top_eV": 0.0, "conduction_band_bottom_eV": 4.67}, "HSE06": {"valence_band_top_eV": -0.74, "conduction_band_bottom_eV": 4.92}}, "host_static_permittivity_in_r²SCAN_principal_values": [12.8, 12.8, 12.8], "r²SCAN": {"moments_and_shares": "within VASP's atomic spheres", "nearest_atoms_of_the_replaced_atom_Å": {"O": [2.25, 2.25, 2.27, 2.27, 2.33, 2.33]}, "by_charge": {"+3": {"nearest_atoms_Å": {"O": [1.93, 1.93, 1.99, 1.99, 2.09, 2.09]}, "guest_off_its_site_Å": 0.02, "largest_move_of_a_host_atom_Å": 0.48, "the_cell's_moment_μB": 2, "moment_on_the_guest_μB": 0.71, "highest_filled_orbital": {"eV": -0.03, "percent_on_the_guest": 23}, "lowest_empty_orbital": {"eV": 0.31, "percent_on_the_guest": 37}}, "+2": {"no_atom_moved_in_this_functional": true, "nearest_atoms_Å": {"O": [2.03, 2.1, 2.1]}, "guest_off_its_site_Å": 0.04, "largest_move_of_a_host_atom_Å": 0.31, "the_cell's_moment_μB": 1, "moment_on_the_guest_μB": 0.43, "highest_filled_orbital": {"eV": 0.22, "percent_on_the_guest": 37}, "lowest_empty_orbital": {"eV": 0.86, "percent_on_the_guest": 47}}, "+1": {"no_atom_moved_in_this_functional": true, "nearest_atoms_Å": {"O": [2.08, 2.09, 2.11, 2.11, 2.11, 2.12]}, "guest_off_its_site_Å": 0.07, "largest_move_of_a_host_atom_Å": 0.23, "the_cell's_moment_μB": 0, "highest_filled_orbital": {"eV": 0.83, "percent_on_the_guest": 49}, "lowest_empty_orbital": {"eV": 3.01, "percent_on_the_guest": 54}}, "0": {"no_atom_moved_in_this_functional": true, "nearest_atoms_Å": {"O": [2.05, 2.06, 2.14, 2.15, 2.46, 2.7]}, "guest_off_its_site_Å": 0.14, "largest_move_of_a_host_atom_Å": 0.32, "the_cell's_moment_μB": 1, "moment_on_the_guest_μB": 0.6, "highest_filled_orbital": {"eV": 0.97, "percent_on_the_guest": 50}, "lowest_empty_orbital": {"eV": 2.29, "percent_on_the_guest": 64}}, "-1": {"nearest_atoms_Å": {"O": [2.1, 2.11, 2.12], "Y": [3.24, 3.27]}, "guest_off_its_site_Å": 0.86, "largest_move_of_a_host_atom_Å": 0.38, "the_cell's_moment_μB": 0, "highest_filled_orbital": {"eV": 1.46, "percent_on_the_guest": 64}, "lowest_empty_orbital": {"eV": 3.92, "percent_on_the_guest": 58}}, "-3": {"nearest_atoms_Å": {"O": [2.05, 2.83, 2.88], "Y": [2.9, 2.99]}, "guest_off_its_site_Å": 1.3, "largest_move_of_a_host_atom_Å": 0.53, "the_cell's_moment_μB": 0, "highest_filled_orbital": {"eV": 1.9, "percent_on_the_guest": 69}, "lowest_empty_orbital": {"eV": 5.11, "percent_on_the_guest": 5}}}}, "HSE06": {"moments_and_shares": "Hirshfeld's and Voronoi's, in our DFT code", "nearest_atoms_of_the_replaced_atom_Å": {"O": [2.25, 2.25, 2.27, 2.27, 2.33, 2.33]}, "by_charge": {"+3": {"nearest_atoms_Å": {"O": [1.88, 1.88, 1.97, 1.97, 2.07, 2.07]}, "guest_off_its_site_Å": 0.01, "largest_move_of_a_host_atom_Å": 0.53, "the_cell's_moment_μB": 2, "moment_on_the_guest_μB": 0.81, "highest_filled_orbital": {"eV": -0.07, "percent_on_the_guest": 2}, "lowest_empty_orbital": {"eV": 1.32, "percent_on_the_guest": 35}}, "+2": {"nearest_atoms_Å": {"O": [1.98, 1.98, 2.0, 2.0, 2.08, 2.08]}, "guest_off_its_site_Å": 0.04, "largest_move_of_a_host_atom_Å": 0.34, "the_cell's_moment_μB": 1, "moment_on_the_guest_μB": 0.48, "highest_filled_orbital": {"eV": 0.2, "percent_on_the_guest": 28}, "lowest_empty_orbital": {"eV": 2.04, "percent_on_the_guest": 44}}, "+1": {"nearest_atoms_Å": {"O": [2.08, 2.08, 2.08, 2.08, 2.1, 2.1]}, "guest_off_its_site_Å": 0.09, "largest_move_of_a_host_atom_Å": 0.25, "the_cell's_moment_μB": 0, "highest_filled_orbital": {"eV": 0.76, "percent_on_the_guest": 40}, "lowest_empty_orbital": {"eV": 4.42, "percent_on_the_guest": 46}}, "0": {"nearest_atoms_Å": {"O": [2.05, 2.05, 2.13, 2.13, 2.42, 2.71]}, "guest_off_its_site_Å": 0.14, "largest_move_of_a_host_atom_Å": 0.32, "the_cell's_moment_μB": 1, "moment_on_the_guest_μB": 0.64, "highest_filled_orbital": {"eV": 1.04, "percent_on_the_guest": 40}, "lowest_empty_orbital": {"eV": 3.6, "percent_on_the_guest": 59}}, "-1": {"nearest_atoms_Å": {"O": [2.0, 2.09, 2.09, 2.11], "Y": [3.26, 3.27]}, "guest_off_its_site_Å": 0.85, "largest_move_of_a_host_atom_Å": 0.39, "the_cell's_moment_μB": 0, "highest_filled_orbital": {"eV": 1.46, "percent_on_the_guest": 57}, "lowest_empty_orbital": {"eV": 5.37, "percent_on_the_guest": 45}}, "-3": {"nearest_atoms_Å": {"O": [2.04, 2.86, 2.9], "Y": [2.88, 2.97]}, "guest_off_its_site_Å": 1.33, "largest_move_of_a_host_atom_Å": 0.54, "the_cell's_moment_μB": 0, "highest_filled_orbital": {"eV": 2.15, "percent_on_the_guest": 56}, "lowest_empty_orbital": {"eV": 6.1, "percent_on_the_guest": 3}}}}, "DD-RSH-CAM": {"moments_and_shares": "Hirshfeld's and Voronoi's, in our DFT code", "nearest_atoms_of_the_replaced_atom_Å": {"O": [2.25, 2.26, 2.27, 2.27, 2.32, 2.32]}, "by_charge": {"+3": {"nearest_atoms_Å": {"O": [1.91, 1.91, 2.06, 2.07]}, "guest_off_its_site_Å": 0.07, "largest_move_of_a_host_atom_Å": 0.73, "the_cell's_moment_μB": 2, "moment_on_the_guest_μB": 0.25, "highest_filled_orbital": {"eV": 0.04, "percent_on_the_guest": 22}, "lowest_empty_orbital": {"eV": 3.95, "percent_on_the_guest": 11}}, "+2": {"nearest_atoms_Å": {"O": [1.97, 1.97, 1.99, 2.0, 2.07, 2.07]}, "guest_off_its_site_Å": 0.04, "largest_move_of_a_host_atom_Å": 0.35, "the_cell's_moment_μB": 1, "moment_on_the_guest_μB": 0.48, "highest_filled_orbital": {"eV": 0.12, "percent_on_the_guest": 24}, "lowest_empty_orbital": {"eV": 3.74, "percent_on_the_guest": 45}}, "+1": {"nearest_atoms_Å": {"O": [2.06, 2.06, 2.07, 2.07, 2.08, 2.08]}, "guest_off_its_site_Å": 0.08, "largest_move_of_a_host_atom_Å": 0.27, "the_cell's_moment_μB": 0, "highest_filled_orbital": {"eV": 0.69, "percent_on_the_guest": 35}, "lowest_empty_orbital": {"eV": 6.27, "percent_on_the_guest": 45}}, "0": {"nearest_atoms_Å": {"O": [2.03, 2.03, 2.11, 2.12, 2.4, 2.74]}, "guest_off_its_site_Å": 0.15, "largest_move_of_a_host_atom_Å": 0.34, "the_cell's_moment_μB": 1, "moment_on_the_guest_μB": 0.7, "highest_filled_orbital": {"eV": 0.9, "percent_on_the_guest": 35}, "lowest_empty_orbital": {"eV": 5.47, "percent_on_the_guest": 60}}, "-1": {"nearest_atoms_Å": {"O": [2.0, 2.07, 2.09, 2.11], "Y": [3.27, 3.28]}, "guest_off_its_site_Å": 0.84, "largest_move_of_a_host_atom_Å": 0.4, "the_cell's_moment_μB": 0, "highest_filled_orbital": {"eV": 1.43, "percent_on_the_guest": 56}, "lowest_empty_orbital": {"eV": 7.17, "percent_on_the_guest": 38}}, "-3": {"nearest_atoms_Å": {"O": [2.04, 2.87, 2.92], "Y": [2.9, 2.98]}, "guest_off_its_site_Å": 1.32, "largest_move_of_a_host_atom_Å": 0.55, "the_cell's_moment_μB": 0, "highest_filled_orbital": {"eV": 2.64, "percent_on_the_guest": 59}, "lowest_empty_orbital": {"eV": 7.58, "percent_on_the_guest": 2}}}}}, "structure": {"host": {"relaxed_in": "r²SCAN", "relaxed_by": "our DFT code", "cell": {"a": 10.609}, "sites": [["Y", "8a", 0, 0, 0], ["Y", "24d", 0.2826, 0, 0.25], ["O", "48e", 0.0983, 0.1408, 0.6299]], "starting_structure": "a measured one from the Crystallography Open Database"}, "defect_in_r²SCAN": {"supercell_vectors_Å": [[0.0, 0.0, -10.609], [0.0, 10.609, 0.0], [10.609, 0.0, 0.0]], "the_16_nearest_atoms_from_the_guest_by_charge_Å": {"+3": [["O", 0.38, -1.27, 1.4], ["O", 0.39, 1.26, -1.4], ["O", -1.43, -0.96, -1.01], ["O", -1.43, 0.96, 1.01], ["O", 1.23, 1.26, 1.13], ["O", 1.23, -1.27, -1.13], ["Y", -0.34, 2.29, 2.65], ["Y", -0.34, -2.3, -2.65], ["Y", 2.31, 2.67, -0.33], ["Y", 2.31, -2.68, 0.33], ["Y", 2.35, 0.0, -2.69], ["Y", 2.35, 0.0, 2.69], ["O", 3.62, 1.06, -1.17], ["O", 3.62, -1.06, 1.17], ["Y", -3.01, 0.06, -2.65], ["Y", -3.01, -0.06, 2.66]], "+2": [["O", 0.51, -1.28, 1.47], ["O", 0.51, 1.28, -1.47], ["O", -1.45, -0.96, -1.03], ["O", -1.46, 0.96, 1.03], ["O", 1.21, -1.29, -1.14], ["O", 1.21, 1.29, 1.14], ["Y", -0.36, 2.29, 2.64], ["Y", -0.36, -2.29, -2.64], ["Y", 2.27, 2.66, -0.34], ["Y", 2.27, -2.67, 0.34], ["Y", 2.3, 0.02, -2.67], ["Y", 2.3, -0.02, 2.67], ["O", 3.62, 1.06, -1.17], ["O", 3.62, -1.06, 1.17], ["Y", -3.01, -0.06, 2.65], ["Y", -3.01, 0.06, -2.65]], "+1": [["O", -1.5, 0.98, 1.06], ["O", -1.5, -0.98, -1.06], ["O", 1.19, -1.3, -1.15], ["O", 1.19, 1.3, 1.14], ["O", 0.52, -1.33, 1.55], ["O", 0.53, 1.34, -1.56], ["Y", 2.23, -0.04, 2.66], ["Y", 2.23, 0.05, -2.66], ["Y", 2.22, -2.65, 0.36], ["Y", 2.22, 2.65, -0.36], ["Y", -0.4, 2.27, 2.63], ["Y", -0.4, -2.27, -2.63], ["O", 3.6, -1.06, 1.17], ["O", 3.6, 1.06, -1.17], ["Y", -3.02, -0.05, 2.63], ["Y", -3.02, 0.06, -2.63]], "0": [["O", -1.44, -0.94, -1.12], ["O", -1.44, 1.03, 1.04], ["O", 1.28, 1.34, 1.07], ["O", 1.28, -1.26, -1.17], ["O", 1.0, -1.42, 1.74], ["O", 1.06, 1.58, -1.91], ["Y", -0.22, 2.31, 2.57], ["Y", -0.21, -2.22, -2.67], ["Y", 2.4, -2.57, 0.34], ["Y", 2.44, 0.02, 2.59], ["Y", 2.38, 2.66, -0.45], ["Y", 2.43, 0.09, -2.68], ["Y", -2.85, 0.0, 2.59], ["Y", -2.87, -2.6, -0.37], ["Y", -2.85, 0.1, -2.69], ["Y", -2.86, 2.7, 0.27]], "-1": [["O", -1.33, -0.13, -1.51], ["O", 1.27, -0.58, 1.56], ["O", 1.39, -0.86, -1.33], ["O", -1.17, 1.5, 0.93], ["Y", -2.6, -1.86, -0.56], ["Y", -0.02, -2.23, 2.39], ["Y", 2.66, -1.9, 0.18], ["Y", -0.05, -1.55, -2.9], ["O", 1.85, 2.49, 1.22], ["O", 1.35, 2.3, -2.06], ["Y", -2.61, 0.68, 2.43], ["O", -1.64, -3.13, 1.04], ["Y", 2.72, 0.84, 2.38], ["O", -1.15, -0.66, 3.51], ["Y", 0.08, 2.98, 2.38], ["O", -1.17, -3.16, -1.84]], "-3": [["O", -1.25, -0.18, 1.58], ["O", 1.37, 0.29, -1.5], ["O", -1.27, -2.38, -0.87], ["O", 2.07, 0.55, 1.93], ["Y", 0.01, 1.85, -2.24], ["Y", -2.51, 1.46, 0.68], ["Y", 2.66, 1.44, 0.05], ["Y", 0.16, 1.08, 2.92], ["O", -1.64, 2.76, -0.91], ["Y", -2.45, -1.12, -2.17], ["O", 1.34, 3.15, -0.81], ["O", -1.08, 0.24, -3.38], ["O", -1.08, 2.75, 2.02], ["O", 1.88, -2.88, -1.06], ["Y", 2.74, -1.24, -2.24], ["O", -3.65, 0.35, -0.89]]}}}, "notes": {"on all the methods": ["Charges from +3 to −3 were calculated, in a supercell of 80 atoms whose images lie 10.6 Å apart. There, at one mean-value k-point, away from Γ, VASP relaxed 141 defect structures with PBEsol, and then, with r²SCAN, the best at each charge that the defect held. A relaxation stops, often at its first step in the second functional, once it is predicted to gain under 4 meV more in the first or 8 meV in the second (16 after its first step), and that gain is counted. One that runs out of steps may have up to 50 meV left. The size correction (after Kumagai and Oba) uses a static permittivity of 12.8. Of the structures in PBEsol, 60 began from random distortions on the reported site, at charges of +3, +2, +1, 0, −1, −2 and −3, and one of these came to no usable end. Where PBEsol left other forms near the best there, the lowest few were relaxed in r²SCAN too. Last, 13 in PBEsol began from the best structure of a nearby charge. That stage found no clearly lower state that is counted. Since the first supercell's size can decide between close structures, one more of them, at a charge of 0, was relaxed in r²SCAN in a larger one too. No clearly lower state came of that. Each of two sites of Y had its own search through the charges. The numbers here are for the site Y2, on which the defect costs least in r²SCAN, to within 0.05 eV, at a charge of −1.", "The levels on the other site are only for information, and are from r²SCAN's energies in the first supercell, counted from HSE06's valence-band top. On Y1 it costs 0.39 eV less in mid-gap, and has (+3/+2) at 0.36 eV; (+2/+1) at 0.83 eV; (+1/0) at 3.18 eV; (0/−1) at 3.26 eV; (−1/−3) at 3.83 eV.", "Only the nearest neighbours are listed, so longer bonds may be left out.", "An element's sites are numbered in the order in which the structure lists them.", "Every value leaves out spin–orbit coupling, which in r²SCAN hardly changes the host's gap. It is strong in the 5d shell of Pt, so any level or spin that involves that shell is less sure.", "The host was relaxed with its symmetry kept. On a coarser k-mesh that both codes took, VASP's gap with the supercell's PAW files differs from our DFT code's in HSE06 by −0.007 eV (−0.1%), and in DD-RSH-CAM by −0.018 eV (−0.3%).", "DD-RSH-CAM's share of exact exchange comes from the electronic permittivity in r²SCAN, and wasn't made self-consistent. Fitted to the screening in the random-phase approximation on r²SCAN's bands, its inverse range is 1.37 Å⁻¹.", "The search can still miss a lower structure. In 91 settled defects of a random sample, twelve further random starting structures at each charge that they held lowered the least energy at some Fermi level by over 0.1 eV in 11, in r²SCAN's first supercell. The median of those falls was 0.4 eV (17% of the gap), and the largest 1.9 eV. Counting unstable charges too, 27 of 424 states fell by over 0.1 eV. This record's values include no such further random structures.", "To scale any error here, 0.1 eV is 1.8% of this crystal's gap in HSE06. The tests and other runs of ours that the methods' notes cite mostly used earlier builds of the programs."], "on r²SCAN": ["Aligned by the mean electrostatic potential, HSE06's valence-band top lies 0.74 eV below r²SCAN's, and its conduction-band bottom 0.24 eV above r²SCAN's, whose gap is 4.67 eV with the supercell's settings. Unless it is said below, a deep level stays put while those edges move, so its depth changes by that edge's shift.", "With r²SCAN, VASP also relaxed the states that are stable or nearly so in a larger supercell, of 160 atoms whose images lie 15.0 Å apart, and corrected them likewise. That changed their energies by +0.13 eV at +3, +0.06 eV at +2, +0.01 eV at +1, 0.00 eV at 0, +0.03 eV at −1, +0.04 eV at −2 and +0.04 eV at −3. The results include those changes, while the structures and the relaxation that follows a capture are the first cell's. Any other charge takes the change of the nearest one that was repeated. Counting from the valence-band top, the first cell alone gave (+3/+2) at 0.46 eV; (+2/+1) at 1.25 eV; (+1/0) at 2.61 eV; (0/−1) at 2.61 eV; (−1/−3) at 3.83 eV.", "The level (−1/−3) takes more than one electron at once (negative U), and there the charge −2 lies 0.14 eV higher.", "At a charge of +1, it has 6 O at 2.08 to 2.12 Å, where Y had 6 O at 2.25 to 2.33 Å. At a charge of 0, with one unpaired electron and 64% of the atoms' spin on one Pt, it has 5 O at 2.05 to 2.46 Å, where Y had 6 O at 2.25 to 2.33 Å (of which 1 O is now 2.70 Å away). At a charge of +3, with two unpaired electrons and 71% of the atoms' spin on one Pt and two O, it has 6 O at 1.93 to 2.09 Å, where Y had 6 O at 2.25 to 2.33 Å.", "At a charge of 0 the defect can capture an electron from the conduction-band bottom, which frees 3.02 eV. The atoms then move, by 11.2 amu^½ Å in mass-weighted distance, and give 1.36 eV to phonons, so the emission peaks at 1.66 eV. Of that relaxation, 0.34 eV is the correction for the cell's size, mostly for the ions' polarisation beyond it. The motion and its forces are only those within the cell. By the forces that set off that motion, the phonons' mean energy is 45 meV. That makes the band 0.58 eV wide at half its height in the cold, and 0.69 eV at 300 K. The two states' parabolas cross 0.51 eV up, which is the classical barrier to capture without light. Any error in HSE06's gap passes into these energies. Stiff modes rule the phonons' mean energy, and far softer ones the atoms' motion, so that Huang–Rhys factor can't be trusted. This isn't the light of a transition within Pt's own d or f shells, which wasn't calculated. The electron is taken from its band's edge, though by this method it first traps itself in this crystal, by perhaps 0.41 eV, which would lower the zero-phonon line by as much. In our tests of an earlier version of this method in GaN, emission peaks were 0.15 to 0.9 eV too low, or 4 to 26% of its gap.", "Where Pt has a partly filled d or f shell, its levels are less sure, since r²SCAN misplaces such a shell.", "O₂ is taken as no richer than at 1000 K and 1 bar, and all else is at 0 K. With the Fermi level less than 0.74 eV above the valence-band top, or less than 1.44 eV below the conduction-band bottom, its energy is below zero, so it would form until it had pushed the Fermi level back.", "The level (+3/+2) lies inside r²SCAN's own valence band, and would leave the gap if it moved with that edge to HSE06's. By this method, the last hole at a charge of +3 is bound hardly more deeply, if at all, than one that traps itself in the perfect crystal, which gains 0.51 eV with its self-interaction avoided. So it may belong or pass to the host, and that charge may not be stable. The charge 0 is stable by only 0.02 eV, which is within this method's error, so it may not be stable at all. Its structure at a charge of −3 isn't described here, and may differ by bonds that are broken or made. HSE06 often makes so wide a gap too narrow, by a few tenths of an eV or, in the widest, by over 2 eV, so levels may lie further from one edge or both than is given, and one just inside the true gap may be missed. The edges' error also passes into the formation energies of charged states, and of those with a shallow or localised carrier.", "The chemical potentials rest on energies at 0 K in r²SCAN, by our DFT code, of the elements, the host and any competing phases, each relaxed within its symmetry and searched for lower magnetic states in small cells. Those phases were picked from lists of known and predicted crystals by earlier calculations and learned potentials' estimates, so one may have been missed. Unmeasured cells that seem to be only the host with a little of the guest weren't counted.", "The potentials depend on a compound of which our lists have no measured structure. If it isn't really so stable, the defect would usually cost less."], "on HSE06": ["Our DFT code then relaxed the perfect cell and eight of the defect's structures in HSE06, on the same lattice. The perfect cell's atoms hardly moved. The valence-band top and the gap of 5.65 eV are HSE06's by our DFT code for the crystal's own cell, whose atoms were relaxed likewise, but on a k-mesh and with its symmetry kept. That hardly changed the gap.", "At each structure's end our DFT code searched for a lower electronic state, with the net spin free. The atoms were held in that search, so it can miss a state that is lower only once they have moved. For the states that count it found none more than 0.03 eV lower.", "At a charge of +3 the defect was also relaxed from the structure and spin that it has in DD-RSH-CAM, which gave no clearly lower state that it holds tightly.", "With r²SCAN, VASP also relaxed the states that are stable or nearly so in a larger supercell, of 160 atoms whose images lie 15.0 Å apart, and corrected them likewise. That changed their energies by +0.13 eV at +3, +0.06 eV at +2, +0.01 eV at +1, 0.00 eV at 0, +0.03 eV at −1, +0.04 eV at −2 and +0.04 eV at −3. HSE06 wasn't run in that cell, and its energies at those charges are given the same changes. Any other charge takes the change of the nearest one that was repeated.", "As the Fermi level rises through the gap, the defect's charge goes from +3 to +2, then +1, then 0, then −1, then −3. (+3/+2) lies 0.09 eV above the valence-band top and 5.56 eV below the conduction-band bottom. (+2/+1) lies 0.98 eV above the valence-band top and 4.67 eV below the conduction-band bottom. (+1/0) lies 2.53 eV above the valence-band top and 3.12 eV below the conduction-band bottom. (0/−1) lies 2.53 eV above the valence-band top and 3.12 eV below the conduction-band bottom. (−1/−3) lies 3.88 eV above the valence-band top and 1.77 eV below the conduction-band bottom. It takes more than one electron at once (negative U), and there the charge −2 lies 0.17 eV higher.", "Counting from the valence-band top, the study from r²SCAN's energies, in the same gap, has (+3/+2) at 0.39 eV; (+2/+1) at 1.20 eV; (+1/0) at 2.60 eV; (0/−1) at 2.64 eV; (−1/−3) at 3.84 eV.", "At a charge of +1, it has 6 O at 2.09 Å, where Y had 6 O at 2.25 to 2.33 Å. At a charge of +2, with one unpaired electron and 47% of the atoms' spin on one Pt, it has 6 O at 1.98 to 2.08 Å, where Y had 6 O at 2.25 to 2.33 Å. At a charge of 0, with one unpaired electron and 64% of the atoms' spin on one Pt, it has 5 O at 2.05 to 2.42 Å, where Y had 6 O at 2.25 to 2.33 Å (of which 1 O is now 2.71 Å away). At a charge of +3, with two unpaired electrons and 80% of the atoms' spin on one Pt and two O, it has 6 O at 1.88 to 2.07 Å, where Y had 6 O at 2.25 to 2.33 Å. At a charge of −1, it has 4 O at 2.00 to 2.11 Å, where Y had 6 O at 2.25 to 2.33 Å (of which 2 O are now 3.33 to 3.39 Å away), and lies 0.9 Å off the site.", "The defect's own relaxation in HSE06 gained 0.10 eV at +3, 0.05 eV at +2, 0.02 eV at +1, 0.02 eV at 0, 0.02 eV at −1, 0.01 eV at −2 and 0.01 eV at −3.", "At a charge of 0 the defect can capture an electron from the conduction-band bottom, which frees 3.12 eV. The atoms then move, by 11.0 amu^½ Å in mass-weighted distance, and give 1.51 eV to phonons, so the emission peaks at 1.61 eV. Of that relaxation, 0.36 eV is the correction for the cell's size, mostly for the ions' polarisation beyond it. The motion and its forces are only those within the cell. By the forces that set off that motion, the phonons' mean energy is 47 meV. That makes the band 0.63 eV wide at half its height in the cold, and 0.74 eV at 300 K. The two states' parabolas cross 0.43 eV up, which is the classical barrier to capture without light. Any error in HSE06's gap passes into these energies. Stiff modes rule the phonons' mean energy, and far softer ones the atoms' motion, so that Huang–Rhys factor can't be trusted. This isn't the light of a transition within Pt's own d or f shells, which wasn't calculated. This hybrid's light, as it's calculated here, wasn't checked against measurement.", "Where Pt has a partly filled d or f shell, its levels are less sure, since its starting structures and spins come from semilocal functionals, and a hybrid too can misplace such a shell. That near the valence-band top, and at so high a charge, (+3/+2) may not lie in the gap at all, given the error of the correction for the cell's size.", "The charge 0 is stable by only 0.01 eV, which is within this method's error, so it may not be stable at all. In the study in r²SCAN, the last hole at a charge of +3 is bound hardly more deeply, if at all, than one that traps itself in the perfect crystal, which gains 0.51 eV with its self-interaction avoided. So it may belong or pass to the host, and that charge may not be stable. HSE06 often makes so wide a gap too narrow, by a few tenths of an eV or, in the widest, by over 2 eV, so levels may lie further from one edge or both than is given, and one just inside the true gap may be missed.", "The search can miss holes that are trapped on separate anions, and the hybrid was given a further start for them only where its notes say so, on one choice of atoms. So a state with several holes may lie lower than any here, by some tenths of an eV or more, which would move or add levels on the valence band's side."], "on DD-RSH-CAM": ["Our DFT code then relaxed the perfect cell and eight of the defect's structures in DD-RSH-CAM, on the same lattice. The perfect cell's atoms moved by up to 0.01 Å, which gained 0.03 eV, and the defect's structures were given the same moves beforehand. The valence-band top and the gap of 7.08 eV are DD-RSH-CAM's by our DFT code for the crystal's own cell, whose atoms were relaxed likewise, but on a k-mesh and with its symmetry kept. That hardly changed the gap. DD-RSH-CAM's share of exact exchange falls from 100% at short range to 27% at long range, which is the inverse of the crystal's electronic permittivity, and is half way between at 0.3 Å.", "At each structure's end our DFT code searched for a lower electronic state, with the net spin free. The atoms were held in that search, so it can miss a state that is lower only once they have moved. For the states that count it found none more than 0.03 eV lower.", "At a charge of +3 the defect was also relaxed from the structure and spin that it has in HSE06, which gave no clearly lower state that it holds tightly.", "With r²SCAN, VASP also relaxed the states that are stable or nearly so in a larger supercell, of 160 atoms whose images lie 15.0 Å apart, and corrected them likewise. That changed their energies by +0.13 eV at +3, +0.06 eV at +2, +0.01 eV at +1, 0.00 eV at 0, +0.03 eV at −1, +0.04 eV at −2 and +0.04 eV at −3. DD-RSH-CAM wasn't run in that cell, and its energies at those charges are given the same changes. Any other charge takes the change of the nearest one that was repeated.", "As the Fermi level rises through the gap, the defect's charge goes from +3 to +2, then +1, then 0, then −1, then −3. (+3/+2) lies 1.25 eV above the valence-band top and 5.83 eV below the conduction-band bottom. (+2/+1) lies 1.78 eV above the valence-band top and 5.30 eV below the conduction-band bottom. (+1/0) lies 3.25 eV above the valence-band top and 3.84 eV below the conduction-band bottom. (0/−1) lies 3.51 eV above the valence-band top and 3.57 eV below the conduction-band bottom. (−1/−3) lies 4.95 eV above the valence-band top and 2.13 eV below the conduction-band bottom. It takes more than one electron at once, but there the charge −2 lies 0.05 eV higher, so near that a negative U isn't shown.", "Counting from the valence-band top, the study from r²SCAN's energies, in HSE06's gap of 5.7 eV, has (+3/+2) at 0.39 eV; (+2/+1) at 1.20 eV; (+1/0) at 2.60 eV; (0/−1) at 2.64 eV; (−1/−3) at 3.84 eV. That puts (+3/+2) 5.26 eV, (+2/+1) 4.45 eV, (+1/0) 3.06 eV, (0/−1) 3.02 eV and (−1/−3) 1.82 eV below HSE06's conduction-band bottom.", "At a charge of +1, it has 6 O at 2.06 to 2.08 Å, where Y had 6 O at 2.25 to 2.32 Å. At a charge of +2, with one unpaired electron and 86% of the atoms' spin on one Pt and two O, it has 6 O at 1.97 to 2.07 Å, where Y had 6 O at 2.25 to 2.32 Å. At a charge of 0, with one unpaired electron and 69% of the atoms' spin on one Pt, it has 5 O at 2.03 to 2.40 Å, where Y had 6 O at 2.25 to 2.32 Å (of which 1 O is now 2.74 Å away). At a charge of +3, with two unpaired electrons and 79% of the atoms' spin on two O, it has 6 O at 1.91 to 2.07 Å, where Y had 6 O at 2.25 to 2.32 Å, and 2 O atoms have moved 0.7 Å off their sites. At a charge of −1, it has 4 O at 2.00 to 2.11 Å, where Y had 6 O at 2.25 to 2.32 Å (of which 2 O are now 3.33 to 3.42 Å away), and lies 0.8 Å off the site.", "The defect's own relaxation in DD-RSH-CAM gained 0.51 eV at +3, 0.12 eV at +2, 0.04 eV at +1, 0.03 eV at 0, 0.06 eV at −1, 0.06 eV at −2 and 0.05 eV at −3.", "At a charge of 0 the defect can capture an electron from the conduction-band bottom, which frees 3.57 eV. The atoms then move, by 10.7 amu^½ Å in mass-weighted distance, and give 1.59 eV to phonons, so the emission peaks at 1.98 eV. Of that relaxation, 0.37 eV is the correction for the cell's size, mostly for the ions' polarisation beyond it. The motion and its forces are only those within the cell. By the forces that set off that motion, the phonons' mean energy is 51 meV. That makes the band 0.67 eV wide at half its height in the cold, and 0.77 eV at 300 K. The two states' parabolas cross 0.61 eV up, which is the classical barrier to capture without light. Any error in DD-RSH-CAM's gap passes into these energies. Stiff modes rule the phonons' mean energy, and far softer ones the atoms' motion, so that Huang–Rhys factor can't be trusted. This isn't the light of a transition within Pt's own d or f shells, which wasn't calculated. This hybrid's light, as it's calculated here, wasn't checked against measurement.", "Where Pt has a partly filled d or f shell, its levels are less sure, since its starting structures and spins come from semilocal functionals, and a hybrid too can misplace such a shell.", "In the study in r²SCAN, the last hole at a charge of +3 is bound hardly more deeply, if at all, than one that traps itself in the perfect crystal, which gains 0.51 eV with its self-interaction avoided. So it may belong or pass to the host, and that charge may not be stable. In our tests on oxides of Zn, Cd or main-group metals, DD-RSH-CAM's gap was usually wider than the measured one, in nine of them by 0.7 eV on average. So this gap may be too wide, and levels may lie nearer one edge or both than is given.", "The search can miss holes that are trapped on separate anions, and the hybrid was given a further start for them only where its notes say so, on one choice of atoms. So a state with several holes may lie lower than any here, by some tenths of an eV or more, which would move or add levels on the valence band's side.", "No charge more positive than +3 was calculated, though it may reach one, so a level may be missing, and the formation energy too high."]}, "run_times": ["HSE06 single point, with a search for lower states, in our DFT code, 2 runs (80 atoms): 321 to 388 s each on 8 vCPUs (AMD EPYC, Intel Xeon).", "HSE06 relaxation, with a search for lower states, in our DFT code, 9 runs (80 atoms): 232 to 4,217 s each on 8 vCPUs (AMD EPYC, Intel Xeon).", "HSE06 band edges of the host in our DFT code (40 atoms): 54 s on 16 vCPUs (AMD EPYC).", "HSE06 relaxation of the host's own cell in our DFT code (40 atoms): 318 s on 8 vCPUs (Intel Xeon).", "HSE06 band edges of the host in our DFT code (40 atoms): 151 s on 8 vCPUs (Intel Xeon).", "DD-RSH-CAM single point, with a search for lower states, in our DFT code, 2 runs (80 atoms): 528 to 562 s each on 8 vCPUs (AMD EPYC, Intel Xeon).", "DD-RSH-CAM relaxation, with a search for lower states, in our DFT code, 9 runs (80 atoms): 414 to 8,473 s each on 8 vCPUs (AMD EPYC, Intel Xeon).", "DD-RSH-CAM band edges of the host in our DFT code (40 atoms): 93 s on 16 vCPUs (AMD EPYC).", "DD-RSH-CAM relaxation of the host's own cell in our DFT code (40 atoms): 278 s on 8 vCPUs (AMD EPYC).", "DD-RSH-CAM band edges of the host in our DFT code (40 atoms): 675 s on 8 vCPUs (Intel Xeon).", "HSE06 single point of a reference in our DFT code, 2 runs (1 to 2 atoms): 17 to 32 s each on 8 vCPUs (AMD EPYC).", "r²SCAN single point, with a search for lower states, in our DFT code, 7 runs (80 atoms): 51 to 451 s each on 8 vCPUs (AMD EPYC, Intel Xeon).", "r²SCAN single point of a reference in our DFT code, 2 runs (1 to 2 atoms): 3 to 7 s each on 8 vCPUs (AMD EPYC).", "G₀W₀ of the host in our DFT code (40 atoms): 29 s on 16 vCPUs (Intel Xeon).", "G₀W₀ of a doped supercell in our DFT code, 3 runs (80 atoms): 88 to 104 s each on 16 vCPUs (Intel Xeon)."]}